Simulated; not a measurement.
{"formula": "BaRhAgSb2", "space_group": "P4/nmm", "property": "orbital make-up of the electronic states", "method": {"name": "r²SCAN+rVV10, with Löwdin's projections of the states", "program": "our DFT code", "known_error": "In our tests on 61 crystals, our DFT code and VASP agreed within 0.05 eV on a centre and 1 point on a share nine times in ten, but another choice of orbitals often changes a share by 10 to 60% of itself, and typically moves a centre by 0.1 eV, or by 0.3 for an early metal's d and 0.7 for a metal's p."}, "notes": ["Our DFT code projects the states on free atoms' orbitals, made orthogonal by Löwdin's method, and our own script averages over energy, so counts and shares are approximate.", "A shell's centre is the mean energy of the middle 80% of its filled states, over all its element's atoms, and its marks are the means around their 10% and 90% points. Its count includes its share of the bonds, so a formally empty shell has one too.", "Energies are from the Fermi level, and states are counted down to −12 eV, or −17 for Ba 5p, Sb 5s and Sb 5p. A shell may have gaps between its marks, so its centre is a mean and needn't be a level. Weight in a distant band can pull a mark far out, and the centre too.", "Densities of states are of both spins, and are converged to about 5%, except beside narrow peaks and in dips. Those at the Fermi level are averaged over about 0.1 eV, so beside a steep edge they take in its tail.", "The rest of the states lies in shells that aren't named, such as most elements' outer s, or in no orbital, as between the atoms. Most metals' empty p shells aren't projected on, so their neighbours' counts and shares take in part of that weight.", "The empty d shell of Ba is projected on for the shares, and not for the counts.", "The d shell of Ba is wide enough to take in part of the neighbours' states, so its weight at the Fermi level can be too high.", "These states are calculated without spin–orbit coupling, which would split Ba 5p and Sb 5p."], "structure": {"origin_choice": 2, "cell": {"a": 4.751, "c": 10.886}, "sites": [["Ba", "2c", 0.25, 0.25, 0.2513], ["Rh", "2c", 0.25, 0.25, 0.6077], ["Ag", "2a", 0.75, 0.25, 0], ["Sb", "2b", 0.75, 0.25, 0.5], ["Sb", "2c", 0.25, 0.25, 0.8503]], "relaxed_in": "r²SCAN+rVV10", "starting_structure": "a calculated one from the Open Quantum Materials Database"}, "values": {"filled_shells": {"Ba 5p": {"electrons_per_atom": 6.0, "centre_eV": -13.35, "lower_mark_eV": -13.5, "upper_mark_eV": -12.4}, "Rh 4d": {"electrons_per_atom": 8.5, "centre_eV": -2.49, "lower_mark_eV": -4.4, "upper_mark_eV": -1.0}, "Ag 4d": {"electrons_per_atom": 9.8, "centre_eV": -4.78, "lower_mark_eV": -5.3, "upper_mark_eV": -3.7}, "Sb 5s": {"electrons_per_atom": 1.7, "centre_eV": -9.54, "lower_mark_eV": -10.9, "upper_mark_eV": -5.2}, "Sb 5p": {"electrons_per_atom": 3.8, "centre_eV": -2.92, "lower_mark_eV": -5.6, "upper_mark_eV": -0.6}}, "states_at_the_fermi_level_per_eV_per_atom": 0.38, "mean_states_per_eV_per_atom_in_ranges_from_the_fermi_level": {"−1.5 to 0 eV": 0.63, "−0.3 to 0 eV": 0.41, "0 to 0.3 eV": 0.38, "0 to 1.5 eV": 0.3}, "shares_at_the_fermi_level_percent": {"Sb 5p": 44, "Rh 4d": 28, "Ba 5d": 12, "Sb 5s": 5, "Ag 4d": 3, "the rest": 7}, "states_at_the_fermi_level_per_eV_per_atom_of_its_element": {"Ba 5d": 0.24, "Rh 4d": 0.54, "Ag 4d": 0.062, "Sb 5s": 0.047, "Sb 5p": 0.42}}, "ground_state": {"method": "r²SCAN+rVV10", "program": "our DFT code", "energy_above_hull_meV_per_atom": 23, "magnetic_order": "none"}, "notes_on_the_results": {"notes": ["Within 1.5 eV of the Fermi level the density of states, per eV and atom and averaged over about 0.1 eV, is highest (0.87) at the lower end of that range. Within 1.5 eV of the Fermi level it is lowest (0.19) at +1.20 eV."]}, "run_times": {"this_property": ["Our DFT code, r²SCAN+rVV10 single point with density of states, 2 runs (10 atoms, 256 k-points, 1,176-point k-mesh for the density of states): 21 to 29 s each on 16 vCPUs (AMD EPYC).", "Of these, the runs added for the analysis of the shells (methods run: r²SCAN+rVV10) used 7.7 vCPU-minutes.", "Of these, the runs added for the analysis of the Fermi level (methods run: r²SCAN+rVV10) used 5.6 vCPU-minutes.", "A calculation may also rest on runs that weren't added for it."]}}